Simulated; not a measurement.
{"formula": "BaAg(CO3)2", "space_group": "C2/c", "property": "altermagnetism and spin splitting", "method": {"name": "r²SCAN", "program": "dft", "known_error": "Its classing of a given order agreed with a second analysis for all 137 antiferromagnets in our tests, so it is as sure as the calculated order and structure."}, "notes": ["These values belong to the calculated collinear order, which may well not be the real one, and another order would have others.", "In the calculated order, spins are opposed in all of the Ag–Ag pairs at 3.81 Å and in none at 5.49 Å. The real crystal's pattern can be another.", "The remaining notes are on the crystal's structure and ground state.", "r²SCAN can choose the wrong magnetic order, or give one to a crystal that really has none."], "caution": "The crystal's structure or ground state is in some doubt; see the notes after the results.", "values": {"is_altermagnet": false, "largest_spin_moment_within_a_sphere_μB": 0.38}, "structure": {"cell": {"a": 8.801, "b": 9.306, "c": 6.507, "beta": 104}, "sites": [["Ag", "4e", 0, 0.1065, 0.25], ["Ba", "4e", 0, 0.6662, 0.25], ["C", "8f", 0.2224, 0.3682, 0.3239], ["O", "8f", 0.1383, 0.5775, -0.0655], ["O", "8f", 0.1383, 0.0863, 0.6731], ["O", "8f", 0.1776, 0.2566, 0.201]], "relaxed_in": "r²SCAN", "starting_structure": "a calculated one from the Alexandria database"}, "ground_state": {"method": "r²SCAN", "program": "dft", "energy_above_hull_meV_per_atom": 34, "magnetic_order": "antiferromagnetic"}, "notes_on_the_results": {"notes": ["It isn't an altermagnet, since a translation takes one spin's atoms to the other's, which makes the two spins' bands the same at every k-point. None of the orders that were searched is one.", "The remaining notes are on the crystal's structure and ground state.", "The crystal's relaxation moved far from the starting structure.", "Without a U, the gap in r²SCAN of a compound with moments on an open d shell can be several times too narrow."]}}